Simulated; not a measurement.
{"formula": "CaMg(PO4)F", "space_group": "C2/c", "property": "Seebeck coefficient against doping and temperature", "of": {"carriers": "electrons"}, "method": {"name": "Boltzmann equation at a constant relaxation time, on HSE06's bands with spin–orbit coupling, as our own script fitted them to its levels and r²SCAN's", "program": "The DFT code and BoltzTraP2 26.3.1", "known_error": "In our only tests with gaps over 1 eV in r²SCAN, on three oxides and TiCoSb, whose gaps reach 2.2 eV, it fell short of all 14 measured coefficients, typically by a third."}, "notes": ["BoltzTraP2 interpolated the bands from 190 k-points that symmetry leaves distinct, and misses further points near the edges by about 1 meV.", "Each mass is that of one parabolic band with as many electrons and the same conductivity or Seebeck coefficient.", "The values without an axis are for grains of all orientations side by side. In so low a symmetry the axes are the conductivity's principal ones, which are found anew at each doping and temperature.", "While one sign of carrier conducts, the coefficient depends on how the relaxation time changes with energy, and not on its length. The second set of values has scattering in proportion to the density of states, which in doped crystals missed measurements by more, nearly always falling short, and sometimes had the wrong sign.", "The highest power factor is sought among the dopings of 10¹⁷ to 10²¹ per cm³ that give the coefficient the carriers' own sign, and leave the Fermi level within 0.5 eV of the gap.", "Doping only moves the Fermi level in the static crystal's bands, which is crude at 10²¹ per cm³. Phonon drag and polarons are left out, and whether the crystal can be so doped or so heated isn't calculated.", "The remaining notes are on the crystal's structure and ground state.", "The gap in r²SCAN is typically 20 to 30% too narrow, by our tests."], "caution": "Some of these results are doubtful; see the notes after them.", "structure": {"cell": {"a": 6.517, "b": 8.733, "c": 6.918, "beta": 112.48}, "sites": [["Ca", "4e", 0, 0.337, 0.25], ["Mg", "4a", 0, 0, 0], ["P", "4e", 0, 0.679, 0.25], ["O", "8f", 0.1083, 0.2197, 0.6312], ["O", "8f", 0.1707, 0.4279, 0.9097], ["F", "4e", 0, 0.0838, 0.25]], "relaxed_in": "r²SCAN", "starting_structure": "a calculated one from the Materials Project"}, "values": {"net_doping_per_cm3": [1e+18, 1e+19, 1e+20, 1e+21], "seebeck_coefficient_microvolt_per_K": {"300 K": [-401, -211, -69, null], "600 K": [-493, -298, -124, null], "900 K": [-547, -350, -166, null]}, "seebeck_coefficient_with_scattering_by_density_of_states_microvolt_per_K": {"300 K": [-351, -167, -46, null], "600 K": [-443, -250, -89, null], "900 K": [-497, -301, -124, null]}, "seebeck_coefficient_by_axis_microvolt_per_K": {"best conducting": {"300 K": [-400, -210, -70, null], "600 K": [-493, -298, -126, null], "900 K": [-548, -351, -168, null]}, "second": {"300 K": [-402, -212, -69, null], "600 K": [-493, -298, -124, null], "900 K": [-546, -349, -165, null]}, "third": {"300 K": [-401, -211, -69, null], "600 K": [-493, -297, -124, null], "900 K": [-546, -349, -164, null]}}, "conductivity_over_relaxation_time_1e18_per_ohm_m_s": {"300 K": [0.057, 0.56, 5.4, null], "600 K": [0.055, 0.55, 5.3, null], "900 K": [0.054, 0.54, 5.2, null]}, "conductivity_over_relaxation_time_by_axis_1e18_per_ohm_m_s": {"best conducting": {"300 K": [0.066, 0.65, 6.2, null], "600 K": [0.063, 0.63, 6.2, null], "900 K": [0.062, 0.62, 6.1, null]}, "second": {"300 K": [0.054, 0.53, 5.1, null], "600 K": [0.052, 0.52, 5.1, null], "900 K": [0.051, 0.51, 4.9, null]}, "third": {"300 K": [0.051, 0.5, 4.8, null], "600 K": [0.049, 0.49, 4.8, null], "900 K": [0.048, 0.48, 4.7, null]}}, "fermi_level_above_the_conduction_band_bottom_eV": {"300 K": [-0.06, 0.01, 0.15, null], "600 K": [-0.17, -0.04, 0.14, null], "900 K": [-0.3, -0.12, 0.11, null]}, "conductivity_mass_in_electron_masses": {"300 K": [0.5, 0.5, 0.52, null], "600 K": [0.51, 0.51, 0.53, null], "900 K": [0.53, 0.53, 0.54, null]}, "seebeck_mass_in_electron_masses": {"300 K": [0.49, 0.49, 0.51, null], "600 K": [0.5, 0.5, 0.51, null], "900 K": [0.5, 0.5, 0.51, null]}, "highest_power_factor_over_relaxation_time_1e10_W_per_m_K2_s": {"300 K": 2.9, "600 K": 8.3, "900 K": 15}, "doping_at_that_power_factor_per_cm3": {"300 K": 3e+19, "600 K": 9e+19, "900 K": 2e+20}, "seebeck_coefficient_at_that_power_factor_microvolt_per_K": {"300 K": -129, "600 K": -132, "900 K": -137}, "gap_of_these_bands_eV": 7.69}, "ground_state": {"method": "r²SCAN", "program": "dft", "energy_above_hull_meV_per_atom": 0, "magnetic_order": "none"}, "notes_on_the_results": {"notes": ["The bands are r²SCAN's, corrected by a fit to HSE06's own levels at 40 k-points. Near the edges the fit misses a point that is left out of it by about 1 meV, on average.", "The bands have a gap of 7.69 eV, against a gap of 6.59 eV in r²SCAN with spin–orbit coupling.", "Within 0.3 eV of their bottom, the conduction bands have minima at Γ (one valley).", "A null Seebeck coefficient at one doping is where the Fermi level would lie over 0.5 eV beyond the gap, which wasn't calculated."]}, "run_times": {"this_property": ["r²SCAN+SOC single point with band energies, 4 runs (16 atoms, 48 k-points): from 7 s (bands at 10 k-points) to 28 s (bands at 102 k-points) on 16 vCPUs (AMD EPYC), summing to 72 s.", "Gaussian-process model of a hybrid's correction to the bands, 3 runs: 2 s each on 4 vCPUs (AMD EPYC), summing to 6 s.", "HSE06+SOC single point with band energies, 2 runs (16 atoms, 3×3×3 k-mesh, light settings): 54 s (bands at 12 k-points) and 89 s (bands at 18 k-points) on 16 vCPUs (AMD EPYC).", "BoltzTraP2, band interpolation and Boltzmann transport (16 atoms, 8 bands, 190 irreducible k-points): 7 s on 4 vCPUs (AMD EPYC).", "BoltzTraP2, band interpolation and search for valleys (16 atoms, 8 bands, 190 irreducible k-points): 4 s on 4 vCPUs (AMD EPYC).", "Together these used 58 vCPU-minutes."]}}